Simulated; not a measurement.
{"formula": "Ti8Ta2Nb", "space_group": "C2/m", "property": "plasma frequency and Fermi velocity", "method": {"name": "r²SCAN", "program": "The DFT code and BoltzTraP2 26.3.1", "known_error": "In our tests on 28 metals, its plasma frequencies missed the measured ones by 13% in the median and were mostly too high, most of all in the magnets Fe and FeSn, at 1.7 and 2.6 times the measured."}, "notes": ["BoltzTraP2 interpolated the bands from 6653 irreducible k-points. The sums over the Fermi surface are at 300 K, without spin–orbit coupling. The plasma frequency is Drude's, unscreened. All electrons are taken to have one mean free path λ, which isn't calculated. Correlations that make electrons heavier are left out.", "These are the figures of the magnetic order that is given, and can change much with that order.", "The remaining notes are on the crystal's structure and ground state.", "r²SCAN can give a metal moments that are too large, or that the real one lacks, and can choose the wrong order."], "structure": {"cell": {"a": 14.134, "b": 4.651, "c": 6.878, "beta": 121.15}, "sites": [["Ti", "4i", 0.0983, 0, 0.7412], ["Ti", "4i", 0.1748, 0, 0.4472], ["Ti", "4i", 0.3521, 0, 0.8926], ["Ti", "4i", 0.4699, 0, 0.6664], ["Ta", "4i", 0.2832, 0, 0.2099], ["Nb", "2a", 0, 0, 0]], "relaxed_in": "r²SCAN", "starting_structure": "a calculated one from the Alexandria database"}, "values": {"plasma_frequency_eV": 2.84, "rms_fermi_velocity_1e5_m_per_s": 2.09, "resistivity_times_mean_free_path_1e-16_ohm_m2": 14.1, "lowest_plasma_frequency_eV": 2.66, "highest_plasma_frequency_eV": 2.98, "resistivity_times_mean_free_path_along_best_axis_1e-16_ohm_m2": 13.7, "resistivity_times_mean_free_path_along_worst_axis_1e-16_ohm_m2": 14.8, "spin_polarisation_of_current_percent": -3}, "ground_state": {"method": "r²SCAN", "program": "dft", "energy_above_hull_meV_per_atom": 92, "magnetic_order": "ferrimagnetic"}, "notes_on_the_results": {"notes": ["The plasma frequency is 2.98 eV at 6° from the normal to the ab plane, 2.88 at 6° from a and 2.66 along b, with a root mean square of 2.84.", "The resistivity times λ is 13.7 × 10⁻¹⁶ Ω m² at 5° from the normal to the ab plane, 13.9 at 5° from a and 14.8 along b, with a harmonic mean of 14.1.", "The mean plasma frequency is 1.98 eV for the majority spin and 2.04 eV for the minority spin, which add in squares. In these sums the two spins have 0.64 and 0.61 states per eV and atom, with root-mean-square velocities of 2.04 and 2.15 × 10⁵ m/s. With one relaxation time, the current's spin polarisation is 3%, in favour of the minority spin."]}, "run_times": {"this_property": ["r²SCAN single point with band energies, 22 runs (11 atoms, 480 k-points, spin-polarised): from 26 s (bands at 112 k-points) to 71 s (bands at 665 k-points) on 16 vCPUs, summing to 20 min.", "BoltzTraP2, band interpolation and Boltzmann transport, 4 runs (11 atoms): from 8 s (21 bands, 112 irreducible k-points) to 39 s (23 bands, 2,240 irreducible k-points) on 4 vCPUs (AMD EPYC), summing to 67 s.", "BoltzTraP2, band interpolation and Boltzmann transport (11 atoms, 23 bands, 6,653 irreducible k-points): 2.2 min on 32 vCPUs (Intel Xeon).", "Together these used 6.7 vCPU-hours."]}}